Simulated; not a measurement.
{"formula": "C8H10N4O2", "space_group": "P-1", "property": "spin–orbit splittings at the band edges", "method": {"name": "r²SCAN with spin–orbit coupling", "program": "dft", "known_error": "In our tests on 11 semiconductors with no atom heavier than tellurium, r²SCAN's split-off energies were typically 5% under the measured ones (in Carrier and Wei, arXiv:cond-mat/0403409), while its gaps are usually too narrow, and its spin splittings have had only one test against measurement (Sakano et al., arXiv:1205.3005)."}, "notes": ["The bands, and so the gap, were made self-consistent with spin–orbit coupling, with no atom moved.", "The crystal has an inversion, which with time reversal keeps every level twofold, so no band's spins are split.", "Coordinates of k are in the reciprocal axes of the conventional cell."], "caution": "The crystal's structure or ground state is in some doubt; see the notes after the results.", "values": {"r²SCAN_gap_without_the_coupling_eV": 1.86, "r²SCAN_gap_with_the_coupling_eV": 1.86, "valence_top_at": "Γ", "conduction_bottom_at": "near k = (0.25, −0.21, 0)", "valence_spin_splitting_meV": 0, "valence_spin_splitting_coefficient_α_eV_Å": 0, "conduction_spin_splitting_meV": 0, "conduction_spin_splitting_coefficient_α_eV_Å": 0}, "structure": {"cell": {"a": 5.835, "b": 7.307, "c": 10.088, "alpha": 100.83, "beta": 92.8, "gamma": 94.26}, "sites": [["C", "2i", 0.0692, 0.3781, 0.1535], ["C", "2i", 0.0891, 0.8444, 0.0931], ["C", "2i", 0.1404, 0.2293, 0.9254], ["C", "2i", 0.1606, 0.6993, 0.8677], ["C", "2i", 0.2178, 0.3408, 0.0475], ["C", "2i", 0.2395, 0.8093, 0.99], ["C", "2i", 0.2486, 0.7253, 0.5071], ["C", "2i", 0.3499, 0.2746, 0.5699], ["H", "2i", 0.1435, 0.6113, 0.5364], ["H", "2i", 0.2541, 0.1987, 0.8438], ["H", "2i", 0.2761, 0.6705, 0.7869], ["H", "2i", 0.1336, 0.8122, 0.4629], ["H", "2i", 0.2505, 0.356, 0.6446], ["H", "2i", 0.3477, 0.8084, 0.5948], ["H", "2i", 0.2848, 0.281, 0.4678], ["H", "2i", 0.3341, 0.1282, 0.5809], ["H", "2i", 0.3935, 0.4024, 0.0628], ["H", "2i", 0.4158, 0.869, 1.0067], ["O", "2i", 0.0344, 0.9996, 0.3078], ["O", "2i", 0.3801, 0.0124, 0.2378], ["N", "2i", 0.1302, 0.4918, 0.2788], ["N", "2i", 0.1725, 0.9589, 0.2203], ["N", "2i", 0.3477, 0.5419, 0.2957], ["N", "2i", 0.4107, 0.6526, 0.4098]], "relaxed_in": "r²SCAN+rVV10", "starting_structure": "a measured one from the Crystallography Open Database"}, "ground_state": {"method": "r²SCAN+rVV10", "program": "dft", "energy_above_hull_meV_per_atom": 390, "magnetic_order": "none"}, "notes_on_the_results": {"notes": ["Without the coupling, neither edge is a threefold level that lies clear of the other bands, so no split-off energy is given.", "The remaining notes are on the crystal's structure and ground state.", "Its volume ends 10% smaller than in the measured structure from which it began. The calculation leaves out thermal and zero-point expansion.", "In our tests on crystals of molecules, so narrow a gap in r²SCAN+rVV10 was typically 25 to 40% narrower than HSE06's, which may itself be too narrow."]}, "run_times": {"this_property": ["r²SCAN single point, 2 runs (48 atoms): 5 s (24 k-points) and 22 s (96 k-points) on 16 vCPUs.", "r²SCAN single point with band energies, 2 runs (48 atoms, 24 k-points): 11 s (bands at 23 k-points) and 30 s (bands at 114 k-points) on 16 vCPUs (Intel Xeon).", "r²SCAN+SOC single point with band energies (48 atoms, 24 k-points, with a search for the band edges over many further k-points): 21 s on 16 vCPUs (Intel Xeon).", "Together these used 24 vCPU-minutes."]}}